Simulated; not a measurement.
{"formula": "YTiF6", "space_group": "Immm", "property": "band gap and magnetic moments under pressure", "method": {"name": "r²SCAN+U (U = 1.4 eV on Ti), from cells of slightly less and more volume with the shape and atoms relaxed, at 0 K", "program": "dft", "known_error": "In our tests of r²SCAN on nine mostly stiff crystals without moments, the gap's dE/d ln V was on average 1.0 eV from the measured one and its dE/dP 7 meV per GPa, though a soft crystal's error per GPa can be many times that, and those tests say nothing of a magnet's slopes."}, "notes": ["The remaining notes are on the crystal's structure and ground state.", "In our tests on five chlorides and bromides, the gap in r²SCAN with a U was up to 1.5 eV too narrow. We have tested no fluoride, whose gap may be several eV too narrow.", "r²SCAN+U can choose the wrong magnetic order, or give one to a crystal that really has none.", "A U can give moments to a compound with one d electron that really has none, as it does the metal SrVO₃, and VO₂, whose ions really pair.", "With a U, an order of the d orbitals can distort a crystal far more than it really does."], "caution": "Some of these results are doubtful; see the notes after them.", "structure": {"cell": {"a": 5.789, "b": 5.934, "c": 8.32}, "sites": [["Y", "2a", 0, 0, 0], ["Ti", "2c", 0.5, 0.5, 0], ["F", "4i", 0, 0, 0.2598], ["F", "8n", 0.2657, 0.26, 0]], "relaxed_in": "r²SCAN+U (U = 1.4 eV on Ti)", "starting_structure": "a calculated one from the Alexandria database"}, "values": {"gap_slope_with_pressure_meV_per_GPa": -11.8, "gap_slope_with_log_volume_eV": 1.06, "least_direct_gap_slope_with_log_volume_eV": 0.96, "log_moment_slope_with_log_volume": 0.04, "hydrostatic_bulk_modulus_GPa": 89.8}, "ground_state": {"method": "r²SCAN+U", "program": "dft", "energy_above_hull_meV_per_atom": 56, "band_gap_eV": 1.82, "magnetic_order": "ferromagnetic", "kind_of_order_is_decided_in_this_method": false}, "notes_on_the_results": {"notes": ["With 2% less and more volume (steps of 0.02 in ln V), and the shape and atoms relaxed, in the same magnetic order, the pressure changes by +1.87 and −1.72 GPa, which is a bulk modulus of 89.8 GPa. Each 1% of volume changes a by 0.38%, b by 0.28% and c by 0.34%.", "The r²SCAN+U gap changes by −22 meV when squeezed and by +20 meV when stretched, so dE/d ln V is 1.06 eV and dE/dP is −11.8 meV per GPa.", "The least direct gap changes by −20 meV when squeezed and by +19 meV when stretched, so its dE/d ln V is 0.96 eV and its dE/dP is −10.7 meV per GPa.", "The integral of the spin density's size, which is 0.13 μB per atom, changes by −0.09% when squeezed and by +0.09% when stretched, so d ln m/d ln V is 0.04. The net moment doesn't change.", "Its elastic constants didn't settle whether the structure is mechanically stable, and these results are for it with its symmetry kept.", "A slope of under 1 eV in the volume is within the method's error, so even its sign is unsure.", "The remaining notes are on the crystal's structure and ground state.", "The crystal's relaxation began in space group Fm-3m with 8 atoms in the primitive cell, and didn't keep that symmetry.", "The magnetic order is undecided, since the lowest states are too close to rank with confidence.", "The gap depends on the order: in r²SCAN+U and on the same k-points, another state, with opposed spins and no net moment, has a gap that is 0.07 eV wider."]}, "run_times": {"this_property": ["r²SCAN+U relaxation in a fixed cell, 6 runs (8 atoms, 300 k-points, spin-polarised): from 11 s (1 step) to 18 s (4 steps) on 16 vCPUs (Intel Xeon), summing to 88 s.", "r²SCAN+U single point with band energies, 3 runs (8 atoms, 300 k-points, bands at 55 k-points, spin-polarised): 9 to 12 s each on 16 vCPUs (Intel Xeon), summing to 30 s.", "Together these used 31 vCPU-minutes."]}}